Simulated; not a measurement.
{"formula": "GdZnAsO", "space_group": "P4/nmm", "property": "effective masses", "method": {"name": "r²SCAN without spin–orbit coupling or phonons, as the bare bands' conductivity masses, averaged over each edge's carriers at 300 K", "program": "The DFT code and BoltzTraP2 26.3.1", "known_error": "We have no test on magnets, whose masses depend strongly on the functional."}, "notes": ["A carrier's mass is the harmonic mean over directions.", "The distance to the next band is the least at one k-point, among the states within 0.1 eV of the edge.", "Spin–orbit coupling on its heavy atoms can change the masses markedly.", "The moments are held in their order, which a real crystal may have lost at 300 K. Another order, even of nearly the same energy, can halve or double a heavy mass.", "The remaining notes are on the crystal's structure and ground state.", "The gap in r²SCAN is typically 20 to 30% too narrow, by our tests.", "r²SCAN can choose the wrong magnetic order, or give one to a crystal that really has none."], "structure": {"origin_choice": 2, "cell": {"a": 3.967, "c": 8.923}, "sites": [["Gd", "2c", 0.25, 0.25, 0.3738], ["Zn", "2a", 0.75, 0.25, 0], ["As", "2c", 0.25, 0.25, 0.822], ["O", "2b", 0.75, 0.25, 0.5]], "relaxed_in": "r²SCAN", "starting_structure": "a calculated one from the Materials Project"}, "values": {"electron_mass_mₑ": 0.33, "electron_masses_by_direction_mₑ": {"in the ab plane": 0.24, "along c": 1.3}, "electron_density_of_states_mass_mₑ": 0.4, "effective_density_of_conduction_states_at_300_K_per_cm3": 6.3e+18, "conduction_bottom_at": "Γ", "distance_to_the_next_conduction_band_of_its_spin_eV": 0.19, "hole_mass_mₑ": 0.41, "hole_masses_by_direction_mₑ": {"in the ab plane": 0.29, "along c": 1.9}, "hole_density_of_states_mass_mₑ": 2.3, "effective_density_of_valence_states_at_300_K_per_cm3": 8.5e+19, "valence_top_at": "Γ", "distance_to_the_next_valence_band_of_its_spin_eV": 0.0}, "ground_state": {"method": "r²SCAN", "program": "dft", "energy_above_hull_meV_per_atom": 0, "magnetic_order": "antiferromagnetic"}, "notes_on_the_results": {"notes": ["Two bands of one spin meet at the valence top."]}, "run_times": {"this_property": ["r²SCAN single point with band energies, 2 runs (8 atoms, 294 k-points, spin-polarised): 21 s (bands at 1 k-point) and 34 s (bands at 50 k-points) on 4 vCPUs (AMD EPYC).", "r²SCAN single point with band energies, 5 runs (8 atoms, 294 k-points, spin-polarised): from 20 s to 26 s (both of those: bands at 320 k-points) on 16 vCPUs (AMD EPYC), summing to 1.9 min.", "BoltzTraP2, band interpolation and Boltzmann transport (8 atoms, 8 bands, 694 irreducible k-points): 32 s on 4 vCPUs (AMD EPYC).", "Together these used 37 vCPU-minutes."]}}